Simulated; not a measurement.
{"formula": "AgTiF6", "space_group": "P-1", "property": "orbital make-up of the electronic states", "method": {"name": "r²SCAN, with Löwdin's projections of the states", "program": "our DFT code", "known_error": "In our tests on 61 crystals, our DFT code and VASP agreed within 0.05 eV on a centre and 1 point on a share nine times in ten, but another choice of orbitals often changes a share by 10 to 60% of itself, and typically moves a centre by 0.1 eV, or by 0.3 for an early metal's d and 0.7 for a metal's p."}, "notes": ["Our DFT code projects the states on free atoms' orbitals, made orthogonal by Löwdin's method, and our own script averages over energy, so counts and shares are approximate.", "A shell's centre is the mean energy of the middle 80% of its filled states, over all its element's atoms, and its marks are the means around their 10% and 90% points. Its count includes its share of the bonds, so a formally empty shell has one too.", "What a shell has below the lowest energy that is counted, as in the 2s bands of N, O and F, is left out, so its count can be short.", "Energies are from the valence-band top, and states are counted down to −12 eV. A shell may have gaps between its marks, so its centre is a mean and needn't be a level. Weight in a distant band can pull a mark far out, and the centre too.", "The shares of the highest filled and the lowest empty state are means over any states that are degenerate with them. Those within 0.3 eV can differ, since a flatter band nearby can outweigh that state.", "The rest of the states lies in shells that aren't named, such as most elements' outer s, or in no orbital, as between the atoms. Most metals' empty p shells aren't projected on, so their neighbours' counts and shares take in part of that weight.", "The remaining notes are on the crystal's structure and ground state.", "r²SCAN can choose the wrong magnetic order, or give one to a crystal that really has none."], "caution": "The crystal's structure or ground state is in some doubt; see the notes after the results.", "values": {"filled_shells": {"Ag 4d": {"electrons_per_atom": 9.2, "centre_eV": -2.1, "lower_mark_eV": -4.7, "upper_mark_eV": -0.4}, "Ti 3d": {"electrons_per_atom": 1.7, "centre_eV": -3.94, "lower_mark_eV": -5.2, "upper_mark_eV": -2.0}, "F 2p": {"electrons_per_atom": 5.5, "centre_eV": -2.94, "lower_mark_eV": -4.7, "upper_mark_eV": -1.4}}, "shares_within_0.3_eV_of_the_valence_band_top_percent": {"Ag 4d": 61, "F 2p": 35, "Ti 3d": 1, "the rest": 3}, "shares_within_0.3_eV_of_the_conduction_band_bottom_percent": {"Ag 4d": 62, "F 2p": 31, "Ti 3d": 4, "the rest": 3}, "shares_of_the_highest_filled_state_percent": {"Ag 4d": 60, "F 2p": 37, "the rest": 2}, "shares_of_the_lowest_empty_state_percent": {"Ag 4d": 62, "F 2p": 29, "Ti 3d": 6, "the rest": 3}}, "structure": {"cell": {"a": 5.07, "b": 5.2, "c": 5.787, "alpha": 93.57, "beta": 116.88, "gamma": 119.11}, "sites": [["Ag", "1a", 0, 0, 0], ["Ti", "1g", 0, 0.5, 0.5], ["F", "2i", 0.1262, 0.3985, 0.2629], ["F", "2i", 0.1511, 0.2945, 0.7119], ["F", "2i", 0.4734, 0.8809, 0.7289]], "relaxed_in": "r²SCAN", "starting_structure": "a measured one from the Crystallography Open Database"}, "ground_state": {"method": "r²SCAN", "program": "our DFT code", "energy_above_hull_meV_per_atom": 0, "magnetic_order": "antiferromagnetic"}, "notes_on_the_results": {"notes": ["The remaining notes are on the crystal's structure and ground state.", "Without a U, the gap in r²SCAN of a compound with moments on an open d shell can be several times too narrow."]}, "run_times": {"this_property": ["Our DFT code, r²SCAN single point with density of states (16 atoms, 90 k-points, 1,008-point k-mesh for the density of states, spin-polarised): 80 s on 16 vCPUs (Intel Xeon)."]}}